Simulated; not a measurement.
{"formula": "Cs2ReBr2Cl4", "space_group": "I4/mmm", "property": "altermagnetism and spin splitting", "method": {"name": "r²SCAN+rVV10", "program": "dft", "known_error": "Its classing of a given order agreed with a second analysis for all 137 antiferromagnets in our tests, so it is as sure as the calculated order and structure."}, "notes": ["In the calculated order, spins are opposed in all of the Re–Re pairs at 7.26 Å and in none at 7.41 Å. The real crystal's pattern can be another.", "The values leave out spin–orbit coupling.", "The remaining notes are on the crystal's structure and ground state.", "Without a U, the gap in r²SCAN+rVV10 of a compound with moments on an open d shell can be several times too narrow.", "With spin–orbit coupling a gap in r²SCAN+rVV10 is usually too narrow, so it needn't be nearer the real one than the gap without.", "The magnetic orders were compared without spin–orbit coupling, which is strong on Re, and can change which is lowest.", "r²SCAN+rVV10 can choose the wrong magnetic order, or give one to a crystal that really has none."], "structure": {"cell": {"a": 7.41, "c": 10.063}, "sites": [["Cs", "4d", 0, 0.5, 0.25], ["Re", "2a", 0, 0, 0], ["Br", "4e", 0, 0, 0.2507], ["Cl", "8h", 0.226, 0.226, 0]], "relaxed_in": "r²SCAN+rVV10", "starting_structure": "a calculated one from the Alexandria database"}, "values": {"is_altermagnet": false, "largest_spin_moment_within_a_sphere_μB": 1.83}, "ground_state": {"method": "r²SCAN+rVV10", "program": "dft", "energy_above_hull_meV_per_atom": 2, "magnetic_order": "antiferromagnetic"}, "notes_on_the_results": {"notes": ["It isn't an altermagnet, since a translation takes one spin's atoms to the other's, which makes the two spins' bands the same at every k-point. None of the orders that were searched is one."]}}